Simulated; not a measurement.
{"material": "amorphous SiO₂/largely crystalline HfO₂ with an oxide layer of 75% La and 25% Tl", "family": "dipole layers between amorphous silica and largely crystalline hafnia", "design": {"dopant": "Tl", "codopant": "La", "share": 75}, "added_cations_1e14_per_cm2": {"La": 5.44, "Tl": 1.81}, "method": "Learned potentials made this structure. NEP89 quenched the two films, and PET-MAD relaxed them, and then, with every mass set to 25 u, melted the middle of the stack at 5000 K, held it at 3200 K for 4.5 ps, cooled it to 1400 K in 9 ps and then to 100 K, and relaxed it. r²SCAN at 500 eV (PAW, Γ point, dipole correction) then relaxed it for up to 12 steps, towards 0.12 eV/Å. Atoms tagged 0 stayed where the potentials put them, and those tagged 2 moved as one body. The undoped stacks' and crystalline oxides' values were calculated beforehand in the DFT code, with the same PAW files. A threshold shift is the vacuum step of a blank, which is the same stack with a layer of HfO₂, less this stack's.", "check_against_measurements": "This method missed its check: for six elements, differences between mean shifts were 0.32 V off, where 0.25 was allowed and predicting no change gives 0.44. That supports a large change's direction, and not its size. The other quantities are unchecked. No measured shift was compared for Tl.", "limits": "There is no silicon channel, gate metal or fixed charge, and the layer was put at the interface by hand. The potentials have no explicit long-range electrostatics. PET-MAD's energies favour large dipoles more than r²SCAN's do, so it probably exaggerates differences between layers. The slab's free faces can set its gap. The melt's height is fixed by an assumed volume for each oxide, which the added thickness mostly repeats.", "note": "This is one small glass. Its step scatters from glass to glass by 0.6 to 1.2 V, depending on the layer, so only the mean of many is a prediction. A state's shares are as the DFT code divides it among the atoms, and another division would give other shares.", "zero_of_the_shifts": "The blank only adds HfO₂ to HfO₂, which should shift nothing, yet its vacuum step lies 0.26 ± 0.05 V from that of the stack with no layer, for an unknown cause. So the zero of these shifts is unsure by about that much, and those from the blank were mostly more negative than the measured ones.", "threshold_shift_of_all_cells_V": {"mean": -0.825, "standard_error": 0.069, "cells": 127, "mean_from_the_stack_with_no_layer": -0.556}, "r2SCAN": {"vacuum_step_hafnia_less_silica_eV": -0.842, "slab_gap_eV": 3.795, "highest_filled_state_shares": {"O": 0.88, "Si": 0.0, "Hf": 0.03, "La": 0.03, "Tl": 0.06}, "lowest_empty_state_shares": {"O": 0.46, "Si": 0.01, "Hf": 0.13, "La": 0.05, "Tl": 0.35}, "threshold_shift_V": -0.165, "largest_force_left_eV_per_angstrom": 0.08, "dopants": {"La": {"effective_coordination_number": 5.52, "oxygen_bond_angstrom": 2.397, "share_of_its_oxygens_on_Si": 0.23, "share_of_its_oxygens_on_Hf": 0.73}, "Tl": {"effective_coordination_number": 4.59, "oxygen_bond_angstrom": 2.745, "share_of_its_oxygens_on_Si": 0.6, "share_of_its_oxygens_on_Hf": 0.5}}, "Si_O_Si_bridges": 44, "oxygens_on_one_Si": 8, "O_O_bonds": 0}, "structure_from_the_learned_potentials": {"cell_angstrom": [10.5, 10.5, 29.0], "elements": "O Si O Si O O O O O O Si O Si O O O O Si O Si O O O Si O O Si O O O O Si Si Si O O Si O Si O O O O O O O Si Si Si O Si O Si Si O Si O O O O Si O Si Si O O O O O O Si O O Hf O O Hf Hf Hf Hf O Hf O O Hf O Hf Hf Hf Hf O Hf O O O Hf O O Hf Hf O O O O O O O O O O O Hf Hf O O O O O Hf O Hf Hf O Hf Hf O O O Hf O O O O O O O Hf O O O O O O O La Tl O La La O Tl O O La O O O O O La O La", "tags": "011100111010010010100100011001100000111000110001110100000111101111111011211212222112122221111221122112222122121211212221211211122221121111121211111111111111111111", "positions_angstrom": [[3.092, 1.121, 7.396], [9.815, 0.984, 14.038], [5.39, 6.12, 9.495], [6.627, 9.487, 10.894], [2.183, 6.984, 5.604], [3.866, 6.94, 7.645], [2.079, 2.085, 9.527], [6.194, 8.028, 11.539], [5.357, 10.395, 11.335], [9.058, 6.115, 8.314], [3.968, 10.492, 12.225], [5.565, 9.463, 7.237], [1.804, 0.98, 8.361], [10.407, 2.244, 14.848], [3.583, 2.873, 5.581], [0.832, 9.074, 6.243], [9.545, 1.585, 9.772], [8.568, 6.41, 6.803], [1.936, 10.058, 9.164], [7.041, 9.083, 7.799], [3.903, 4.361, 7.878], [1.229, 7.942, 10.606], [1.005, 6.893, 7.916], [4.42, 4.039, 6.364], [9.868, 6.897, 5.914], [5.068, 5.739, 12.042], [4.975, 4.071, 12.068], [9.535, 0.22, 5.235], [8.294, 2.97, 7.864], [0.202, 10.196, 11.144], [2.784, 9.469, 11.716], [8.001, 0.454, 5.767], [0.483, 0.132, 5.969], [3.167, 1.306, 5.79], [6.786, 10.088, 5.03], [8.024, 4.979, 6.18], [1.646, 6.4, 10.905], [8.705, 4.475, 13.003], [7.925, 4.423, 11.616], [7.524, 7.674, 7.045], [7.779, 2.079, 5.589], [0.487, 0.898, 7.416], [6.878, 9.021, 9.372], [2.884, 7.029, 18.085], [7.997, 10.326, 7.297], [5.934, 3.531, 6.571], [3.774, 6.914, 6.0], [9.33, 3.088, 9.097], [2.685, 2.604, 10.966], [3.3, 1.407, 11.902], [7.532, 3.424, 6.513], [4.026, 3.566, 10.846], [3.947, 5.738, 8.752], [5.308, 9.598, 5.64], [4.627, 8.132, 5.289], [0.841, 7.464, 6.392], [4.285, 0.281, 5.223], [8.715, 3.848, 10.36], [8.024, 10.245, 11.248], [0.398, 10.308, 14.008], [9.395, 0.663, 11.116], [4.343, 5.45, 5.536], [0.063, 5.681, 8.709], [6.008, 6.498, 10.94], [0.062, 4.022, 8.467], [1.773, 6.23, 12.487], [2.844, 5.905, 9.914], [0.306, 5.72, 10.298], [9.413, 1.497, 12.514], [1.712, 0.873, 5.158], [1.564, 9.49, 10.613], [6.517, 3.581, 11.792], [3.73, 3.165, 21.964], [9.325, 6.613, 16.178], [7.754, 10.408, 18.154], [8.93, 8.411, 23.918], [3.47, 10.21, 19.851], [10.227, 3.16, 23.546], [2.316, 8.413, 22.446], [4.979, 3.161, 23.548], [6.45, 10.161, 22.156], [4.156, 8.964, 15.445], [0.02, 10.032, 17.039], [8.979, 6.66, 21.961], [1.457, 8.614, 17.904], [8.93, 1.413, 23.918], [10.227, 6.66, 23.546], [10.228, 10.16, 23.547], [7.564, 1.411, 22.443], [6.81, 4.766, 18.244], [2.486, 8.368, 20.272], [9.47, 3.213, 19.629], [5.906, 4.568, 16.493], [8.979, 10.16, 21.961], [3.681, 8.414, 23.922], [6.479, 8.496, 18.489], [8.044, 7.96, 17.268], [3.68, 4.917, 23.922], [2.314, 4.914, 22.447], [9.202, 10.241, 19.883], [7.507, 5.938, 11.141], [0.871, 4.911, 23.969], [3.68, 1.414, 23.921], [8.93, 4.912, 23.919], [1.202, 6.663, 22.158], [5.648, 3.402, 19.228], [8.981, 3.161, 21.96], [6.124, 8.41, 23.966], [10.224, 1.368, 19.898], [6.452, 3.16, 22.158], [7.948, 2.946, 18.142], [4.978, 10.16, 23.548], [6.672, 1.599, 18.789], [7.758, 8.56, 20.185], [6.123, 1.41, 23.969], [2.984, 3.034, 18.004], [1.201, 3.161, 22.159], [1.202, 10.163, 22.158], [7.565, 4.911, 22.443], [0.11, 3.069, 17.909], [2.314, 1.412, 22.447], [3.912, 6.89, 19.785], [7.893, 4.818, 20.179], [7.564, 8.411, 22.443], [8.764, 9.725, 16.335], [7.671, 1.338, 20.377], [0.166, 4.798, 19.877], [3.73, 10.162, 21.963], [4.978, 6.66, 23.547], [6.451, 6.66, 22.156], [3.73, 6.664, 21.962], [2.573, 10.252, 18.068], [8.448, 0.523, 14.862], [0.872, 8.411, 23.97], [3.123, 4.959, 20.064], [2.55, 1.444, 20.394], [3.776, 2.976, 19.769], [2.235, 8.614, 15.843], [0.105, 6.086, 14.808], [0.872, 1.41, 23.97], [4.94, 8.75, 19.756], [6.123, 4.91, 23.968], [4.839, 1.032, 19.263], [5.483, 9.268, 16.887], [9.368, 6.675, 19.659], [7.144, 2.947, 14.681], [1.514, 3.324, 11.731], [4.002, 4.987, 15.346], [1.539, 4.885, 17.956], [4.531, 3.704, 13.554], [6.898, 6.798, 13.999], [8.589, 5.384, 17.542], [4.219, 10.143, 13.796], [0.913, 8.125, 13.87], [0.239, 6.986, 17.464], [0.01, 8.839, 19.412], [4.61, 7.244, 14.784], [9.229, 8.305, 15.017], [5.796, 6.545, 18.778], [1.356, 1.714, 16.738], [1.99, 4.008, 15.668], [0.569, 4.15, 13.566]]}, "structure_after_r2SCAN": {"cell_angstrom": [10.5, 10.5, 29.0], "elements": "O Si O Si O O O O O O Si O Si O O O O Si O Si O O O Si O O Si O O O O Si Si Si O O Si O Si O O O O O O O Si Si Si O Si O Si Si O Si O O O O Si O Si Si O O O O O O Si O O Hf O O Hf Hf Hf Hf O Hf O O Hf O Hf Hf Hf Hf O Hf O O O Hf O O Hf Hf O O O O O O O O O O O Hf Hf O O O O O Hf O Hf Hf O Hf Hf O O O Hf O O O O O O O Hf O O O O O O O La Tl O La La O Tl O O La O O O O O La O La", "tags": "011100111010010010100100011001100000111000110001110100000111101111111011211212222112122221111221122112222122121211212221211211122221121111121211111111111111111111", "positions_angstrom": [[3.092, 1.121, 7.396], [9.739, 1.213, 13.838], [5.374, 6.128, 9.49], [6.615, 9.468, 10.881], [2.183, 6.984, 5.604], [3.866, 6.94, 7.645], [1.972, 2.146, 9.468], [6.188, 8.004, 11.527], [5.333, 10.374, 11.285], [9.058, 6.115, 8.314], [3.934, 10.554, 12.138], [5.565, 9.463, 7.237], [1.804, 0.98, 8.361], [10.258, 2.5, 14.649], [3.583, 2.873, 5.581], [0.832, 9.074, 6.243], [9.538, 1.546, 9.638], [8.568, 6.41, 6.803], [1.983, 10.07, 9.153], [7.041, 9.083, 7.799], [3.903, 4.361, 7.878], [1.234, 7.951, 10.559], [1.005, 6.893, 7.916], [4.42, 4.039, 6.364], [9.868, 6.897, 5.914], [5.153, 5.617, 12.02], [5.08, 3.929, 11.839], [9.535, 0.22, 5.235], [8.294, 2.97, 7.864], [0.167, 10.176, 11.073], [2.749, 9.486, 11.711], [8.001, 0.454, 5.767], [0.483, 0.132, 5.969], [3.167, 1.306, 5.79], [6.786, 10.088, 5.03], [8.024, 4.979, 6.18], [1.673, 6.419, 10.883], [8.52, 4.509, 12.949], [7.932, 4.423, 11.47], [7.524, 7.674, 7.045], [7.779, 2.079, 5.589], [0.487, 0.898, 7.416], [6.877, 8.997, 9.365], [2.801, 7.461, 17.798], [7.997, 10.326, 7.297], [5.934, 3.531, 6.571], [3.774, 6.914, 6.0], [9.389, 3.085, 9.042], [2.676, 2.678, 10.856], [3.247, 1.416, 11.698], [7.532, 3.424, 6.513], [4.066, 3.542, 10.63], [3.947, 5.738, 8.752], [5.308, 9.598, 5.64], [4.627, 8.132, 5.289], [0.841, 7.464, 6.392], [4.285, 0.281, 5.223], [8.925, 3.862, 10.356], [8.013, 10.244, 11.21], [0.358, 10.584, 13.867], [9.372, 0.67, 11.0], [4.343, 5.45, 5.536], [0.068, 5.686, 8.7], [6.035, 6.478, 10.921], [0.096, 4.043, 8.391], [1.869, 6.298, 12.461], [2.842, 5.901, 9.895], [0.322, 5.735, 10.292], [9.397, 1.648, 12.287], [1.712, 0.873, 5.158], [1.558, 9.499, 10.578], [6.579, 3.505, 11.395], [3.616, 3.612, 21.653], [9.233, 6.952, 15.941], [7.618, 10.8, 17.867], [8.816, 8.858, 23.608], [3.377, 10.64, 19.544], [10.113, 3.607, 23.236], [2.202, 8.86, 22.135], [4.865, 3.608, 23.237], [6.337, 10.608, 21.845], [3.97, 9.198, 15.331], [-0.136, 10.409, 16.859], [8.865, 7.107, 21.65], [1.325, 8.988, 17.735], [8.816, 1.86, 23.607], [10.113, 7.107, 23.235], [10.114, 10.607, 23.236], [7.45, 1.858, 22.132], [6.587, 5.178, 17.884], [2.353, 8.81, 19.934], [9.33, 3.686, 19.194], [5.64, 5.107, 16.137], [8.865, 10.606, 21.65], [3.567, 8.861, 23.611], [6.368, 8.89, 18.262], [7.953, 8.312, 17.067], [3.567, 5.364, 23.612], [2.201, 5.361, 22.136], [9.087, 10.681, 19.575], [7.54, 5.93, 10.967], [0.757, 5.358, 23.658], [3.567, 1.861, 23.61], [8.816, 5.359, 23.608], [1.088, 7.11, 21.847], [5.509, 3.811, 18.906], [8.867, 3.608, 21.649], [6.01, 8.857, 23.656], [10.089, 1.822, 19.427], [6.338, 3.607, 21.847], [7.745, 3.357, 17.74], [4.864, 10.607, 23.237], [6.546, 2.0, 18.475], [7.643, 9.011, 19.92], [6.009, 1.857, 23.658], [2.788, 3.386, 17.758], [1.087, 3.608, 21.848], [1.088, 10.61, 21.848], [7.451, 5.358, 22.132], [-0.074, 3.594, 17.468], [2.2, 1.859, 22.136], [3.807, 7.308, 19.492], [7.764, 5.212, 19.838], [7.45, 8.858, 22.132], [8.642, 10.045, 16.115], [7.558, 1.795, 20.058], [0.063, 5.221, 19.493], [3.616, 10.609, 21.652], [4.864, 7.107, 23.236], [6.337, 7.107, 21.845], [3.616, 7.111, 21.652], [2.496, 10.61, 17.74], [8.332, 0.768, 14.582], [0.758, 8.858, 23.66], [3.014, 5.386, 19.739], [2.428, 1.854, 20.091], [3.648, 3.397, 19.478], [2.027, 8.911, 15.628], [0.026, 6.338, 14.625], [0.758, 1.857, 23.66], [4.832, 9.168, 19.511], [6.009, 5.357, 23.658], [4.709, 1.463, 18.931], [5.39, 9.579, 16.639], [9.209, 7.081, 19.352], [7.142, 3.166, 14.702], [1.624, 3.492, 11.685], [3.876, 5.137, 14.618], [1.497, 5.312, 17.571], [4.689, 3.439, 13.298], [6.672, 7.019, 14.182], [8.389, 5.757, 17.24], [4.162, 10.363, 13.722], [0.829, 8.388, 13.667], [0.119, 7.364, 17.259], [-0.128, 9.24, 19.209], [4.394, 7.515, 14.542], [9.144, 8.615, 14.795], [5.678, 6.953, 18.541], [1.212, 2.043, 16.558], [1.96, 4.266, 15.298], [0.396, 4.368, 13.372]]}, "run_times": ["melt and quench of 2 cells with the learned potential PET-MAD, 64 runs (162 atoms): 4,202 to 8,250 s each on 4 vCPUs (AMD EPYC).", "r²SCAN relaxation, 127 runs (162 atoms): 141 to 1,299 s each on 16 vCPUs (AMD EPYC, Intel Xeon).", "HSE06 single point, 4 runs (162 atoms): 503 to 770 s each on 16 vCPUs (AMD EPYC, Intel Xeon)."]}